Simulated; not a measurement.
{"formula": "Li2Ca3Al", "space_group": "P-3m1", "property": "relaxed structure and formation energy", "method": {"name": "r²SCAN", "program": "dft", "known_error": "On alloys and other crystals with few anions or none in our tests, it missed measured formation enthalpies by 0.05 eV per atom and volumes by 1.5% on average. Its competing phases and elements may have used any of our builds. Put on one zero, their energies agreed within 0.13 meV per atom in nine of ten, but about one magnetic run in fifty ended in another state."}, "notes": ["A learned potential took the relaxation's first steps, and DFT finished it. No distortion of lower symmetry was looked for, except any that an order of spins or orbitals brings, so the crystal may be unstable against one.", "The hull is built from a list of measured and predicted phases of these elements, in the same method. Most of those were relaxed by a learned potential and then loosely by DFT, which in a few left the potential's cell as it was.", "The states at the Fermi level are averaged over about 0.1 eV.", "A label such as Li1 counts that element's sites, in the structure's order.", "The formation energy is relative to bcc Li, fcc Ca and fcc Al.", "Our list of phases has no other structure of this formula, so none was compared."], "structure": {"cell": {"a": 5.437, "c": 13.543}, "sites": [["Li", "1a", 0, 0, 0], ["Li", "1b", 0, 0, 0.5], ["Li", "2d", "1/3", "2/3", 0.1776], ["Ca", "2c", 0, 0, 0.2617], ["Ca", "2d", "1/3", "2/3", 0.42], ["Ca", "2d", "1/3", "2/3", 0.9074], ["Al", "2d", "1/3", "2/3", 0.6646]], "relaxed_in": "r²SCAN", "before_relaxation": {"source": "a calculated one from the Alexandria database", "space_group": "P-3m1", "cell": {"a": 5.429, "c": 13.375}, "sites": [["Li", "1a", 0, 0, 0], ["Li", "1b", 0, 0, 0.5], ["Li", "2d", "1/3", "2/3", 0.1767], ["Ca", "2c", 0, 0, 0.2598], ["Ca", "2d", "1/3", "2/3", 0.4197], ["Ca", "2d", "1/3", "2/3", 0.9091], ["Al", "2d", "1/3", "2/3", 0.6654]]}}, "values": {"formation_energy_eV_per_atom": -0.104, "energy_above_hull_meV_per_atom": 16, "cohesive_energy_eV_per_atom": 2.27, "band_gap_eV": 0.0, "states_at_fermi_level_per_eV_per_atom": 0.6, "unenhanced_sommerfeld_coefficient_mJ_per_K2_per_mol_of_atoms": 1.42, "density_g_per_cm3": 1.54, "volume_Å3_per_atom": 28.89, "magnetic_order": "none", "dimensions_of_bonding": 3, "is_polar": false, "nearest_neighbours_Å": {"Li–Ca": 3.23, "Ca–Al": 3.29}, "neighbours": {"Li1": "8 Ca (6 at 3.38 and 2 at 3.54 Å)", "Li2": "8 Ca (2 at 3.23 and 6 at 3.32 Å) [cube]", "Li3": "8 Ca (1 at 3.28, 6 at 3.34 and 1 at 3.66 Å)", "Ca1": "5 Li (1 at 3.23, 3 at 3.34 and 1 at 3.54 Å), 3 Al at 3.29 Å and 6 Ca (3 at 3.80 and 3 at 3.89 Å)", "Ca2": "4 Li (1 at 3.28 and 3 at 3.32 Å), 4 Al (1 at 3.31 and 3 at 3.34 Å) and 6 Ca (3 at 3.80 and 3 at 3.81 Å)", "Ca3": "1 Al at 3.29 Å, 7 Li (3 at 3.34, 3 at 3.38 and 1 at 3.66 Å) and 6 Ca (3 at 3.89 and 3 at 4.02 Å)", "Al": "8 Ca (4 at 3.29, 1 at 3.31 and 3 at 3.34 Å)"}, "shortest_distances_of_other_pairs_Å": {"Li–Al": 3.8, "Li–Li": 3.95}, "lowest_mixture_of_other_formulas": [{"formula": "Ca8Al3", "space_group": "P-1", "share_of_atoms": 0.423, "formation_energy_eV_per_atom": -0.185, "structure_is_from": "the Materials Project"}, {"formula": "Li3Ca2Al", "space_group": "P6_3/mmc", "share_of_atoms": 0.308, "formation_energy_eV_per_atom": -0.117, "structure_is_by_analogy": true}, {"formula": "Li2Ca", "space_group": "Fd-3m", "share_of_atoms": 0.269, "formation_energy_eV_per_atom": -0.023, "structure_is_from": "the Materials Project"}], "energy_above_that_mixture_meV_per_atom": 16}, "notes_on_the_results": {"notes": ["The relaxed crystal is itself among the listed phases, one from Alexandria.", "No moments survive from a start with parallel spins."]}, "run_times": {"relaxation_and_ground_state": ["The learned potential PET-MAD, first guess at the structure, which DFT may not use (12 atoms): 14 s on 4 vCPUs (AMD EPYC).", "r²SCAN single point, 4 runs (12 atoms): from 7 s (144 k-points, light settings) to 17 s (144 k-points, spin-polarised, light settings) on 4 vCPUs, summing to 55 s.", "r²SCAN relaxation (12 atoms, 144 k-points, 4 steps): 10 s on 16 vCPUs (Intel Xeon).", "r²SCAN single point with band energies (12 atoms, 144 k-points, bands at 69 k-points): 7 s on 16 vCPUs (Intel Xeon).", "Together these used 9.1 vCPU-minutes."]}}